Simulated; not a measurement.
{"formula": "CaCuO2", "space_group": "Cmcm", "property": "infrared spectrum", "method": {"name": "r²SCAN, from the harmonic vibrations at Γ and the Born charges, with those charges from Berry phases, and with the electronic permittivity in HSE06", "program": "dft", "known_error": "In our tests of r²SCAN on 200 measured infrared and Raman lines of 41 crystals, half of the frequencies were within 1.6% and nine in ten within 7%, soft ones worst, but no intensity was compared with a measurement; none of those tests was on a magnet."}, "notes": ["In our tests HSE06's electronic permittivity was 5% below the measured one in MnO, and 7 to 25% below PBEsol+U's in four oxides.", "By symmetry, the optical modes are 4Ag + 4B1g + 4B3g, seen in Raman spectra alone; and 3B1u + 3B2u + 3B3u, seen in infrared spectra alone.", "Only a few kinds of bond are examined in naming a mode's motion, so it may also stretch others.", "The magnetic order has less symmetry than the atoms, and the modes are averaged over its domains, so any splitting that it causes is left out.", "The lines are at their harmonic, transverse frequencies. Stability away from Γ wasn't calculated. Intensities are areas, averaged over directions and for a mole of the formula as it's written. A relative one has the largest as 100, and is null where symmetry forbids the line. Brackets give the direction of the field that is absorbed. Only the main shares of the kinetic energy are given.", "The remaining notes are on the crystal's structure and ground state.", "r²SCAN can choose the wrong magnetic order, or give one to a crystal that really has none."], "caution": "The crystal's structure or ground state is in some doubt; see the notes after the results.", "structure": {"cell": {"a": 3.304, "b": 15.786, "c": 3.823}, "sites": [["Ca", "4c", 0, 0.1718, 0.25], ["Cu", "4c", 0, 0.4374, 0.25], ["O", "4c", 0, 0.3168, 0.25], ["O", "4c", 0, 0.5591, 0.25]], "relaxed_in": "r²SCAN", "starting_structure": "a calculated one from the Alexandria database"}, "values": {"infrared_active_lines": 9, "strongest_line_cm-1": 520, "its_intensity_km_per_mol": 745, "total_intensity_km_per_mol": 2262, "highest_polar_longitudinal_frequency_cm-1": 697, "lines": [{"frequency_cm-1": 97, "symmetry": "B1g", "relative_intensity": null, "raman_active": true, "kinetic_energy": "Cu 60%, Ca 20%, O 20%"}, {"frequency_cm-1": 139, "symmetry": "B3u (∥ a)", "relative_intensity": 8, "raman_active": false, "kinetic_energy": "O 94%"}, {"frequency_cm-1": 161, "symmetry": "B1g", "relative_intensity": null, "raman_active": true, "kinetic_energy": "Ca 53%, Cu 24%, O 23%"}, {"frequency_cm-1": 168, "symmetry": "B3g", "relative_intensity": null, "raman_active": true, "kinetic_energy": "Ca 77%, Cu 18%"}, {"frequency_cm-1": 169, "symmetry": "B1u (∥ c)", "relative_intensity": 19, "raman_active": false, "kinetic_energy": "Ca 70%, Cu 23%"}, {"frequency_cm-1": 173, "symmetry": "B3u (∥ a)", "relative_intensity": 15, "raman_active": false, "kinetic_energy": "Ca 64%, Cu 33%"}, {"frequency_cm-1": 209, "symmetry": "B1g", "relative_intensity": null, "raman_active": true, "kinetic_energy": "O 85%"}, {"frequency_cm-1": 216, "symmetry": "B3g", "relative_intensity": null, "raman_active": true, "kinetic_energy": "Cu 49%, O 29%, Ca 22%"}, {"frequency_cm-1": 244, "symmetry": "B1g", "relative_intensity": null, "raman_active": true, "kinetic_energy": "O 73%, Ca 27%"}, {"frequency_cm-1": 258, "symmetry": "B2u (∥ b)", "relative_intensity": 19, "raman_active": false, "kinetic_energy": "Ca 66%, Cu 25%"}, {"frequency_cm-1": 261, "symmetry": "Ag", "relative_intensity": null, "raman_active": true, "kinetic_energy": "Cu 79%"}, {"frequency_cm-1": 281, "symmetry": "B1u (∥ c)", "relative_intensity": 34, "raman_active": false, "kinetic_energy": "O 87%"}, {"frequency_cm-1": 289, "symmetry": "B3u (∥ a)", "relative_intensity": 31, "raman_active": false, "kinetic_energy": "O 79%"}, {"frequency_cm-1": 290, "symmetry": "Ag", "relative_intensity": null, "raman_active": true, "kinetic_energy": "Ca 89%"}, {"frequency_cm-1": 315, "symmetry": "B3g", "relative_intensity": null, "raman_active": true, "kinetic_energy": "O 78%, Cu 22%"}, {"frequency_cm-1": 518, "symmetry": "Ag", "relative_intensity": null, "raman_active": true, "kinetic_energy": "O 95%", "motion": "stretches Cu–O"}, {"frequency_cm-1": 520, "symmetry": "B2u (∥ b)", "relative_intensity": 100, "raman_active": false, "kinetic_energy": "O 72%, Cu 26%", "motion": "stretches Cu–O"}, {"frequency_cm-1": 568, "symmetry": "B2u (∥ b)", "relative_intensity": 7, "raman_active": false, "kinetic_energy": "O 95%", "motion": "stretches Cu–O"}, {"frequency_cm-1": 598, "symmetry": "Ag", "relative_intensity": null, "raman_active": true, "kinetic_energy": "O 88%", "motion": "stretches Cu–O"}, {"frequency_cm-1": 599, "symmetry": "B1u (∥ c)", "relative_intensity": 71, "raman_active": false, "kinetic_energy": "O 82%, Cu 18%", "motion": "stretches Cu–O"}, {"frequency_cm-1": 642, "symmetry": "B3g", "relative_intensity": null, "raman_active": true, "kinetic_energy": "O 88%", "motion": "stretches Cu–O"}]}, "ground_state": {"method": "r²SCAN", "program": "dft", "energy_above_hull_meV_per_atom": 19, "magnetic_order": "antiferromagnetic"}, "notes_on_the_results": {"notes": ["The Born charges, as means over directions and each element's atoms, are 2.51 for Ca, 1.56 for Cu and −2.03 for O. A line's dipole needn't follow from the mean Born charges, since their principal values run from 0.42 to 2.44 for Cu and from −2.86 to −1.09 for O.", "The remaining notes are on the crystal's structure and ground state.", "Another structure of this formula, one from the Materials Project in space group P4/mmm, lies 11 meV per atom below the crystal.", "Without a U, the gap in r²SCAN of a compound with moments on an open d shell can be several times too narrow."]}, "run_times": {"this_property": ["r²SCAN finite-difference Γ-point phonons with their ground state (16 atoms, 120 k-points, spin-polarised): 4.8 min on 16 vCPUs (AMD EPYC).", "r²SCAN single point with Berry-phase polarisation, 25 runs (16 atoms, 320 k-points, spin-polarised): 22 to 68 s each on 16 vCPUs, summing to 23 min.", "HSE06 single point (16 atoms, 60 k-points, spin-polarised): 49 s on 16 vCPUs (AMD EPYC).", "HSE06 DFPT permittivity and Born charges with their ground state (16 atoms, 60 k-points, further k-points of its own for the field's response, spin-polarised): 7.8 min on 32 vCPUs (AMD EPYC).", "Together these used 12 vCPU-hours."]}}